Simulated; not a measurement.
{"formula": "C12H8N4S", "space_group": "C2/c", "property": "spin–orbit splittings at the band edges", "method": {"name": "r²SCAN with spin–orbit coupling", "program": "dft", "known_error": "In our tests on 11 semiconductors with no atom heavier than tellurium, r²SCAN's split-off energies were typically 5% under the measured ones (in Carrier and Wei, arXiv:cond-mat/0403409), while its gaps are usually too narrow, and its spin splittings have had only one test against measurement (Sakano et al., arXiv:1205.3005)."}, "notes": ["The bands, and so the gap, were made self-consistent with spin–orbit coupling, with no atom moved.", "The crystal has an inversion, which with time reversal keeps every level twofold, so no band's spins are split.", "Coordinates of k are in the reciprocal axes of the conventional cell.", "The remaining notes are on the crystal's structure and ground state.", "In a crystal of molecules, the gap in r²SCAN+rVV10 was typically 35 to 45% narrower than by G₀W₀ in our tests."], "structure": {"cell": {"a": 26.332, "b": 5.685, "c": 6.838, "beta": 104.65}, "sites": [["C", "8f", 0.0447, 0.1493, 0.2429], ["C", "8f", 0.0984, 0.1992, 0.2364], ["C", "8f", 0.1131, 0.4177, 0.175], ["C", "8f", 0.1375, 0.0279, 0.2957], ["C", "8f", 0.1649, 0.4525, 0.1713], ["C", "8f", 0.2005, 0.2685, 0.228], ["H", "8f", 0.0843, 0.4428, 0.6314], ["H", "8f", 0.1276, 0.1406, 0.8508], ["H", "8f", 0.1779, 0.3802, 0.6252], ["H", "8f", 0.241, 0.2916, 0.2218], ["N", "8f", 0.0253, 0.0634, 0.7461], ["N", "8f", 0.1872, 0.06, 0.2912], ["S", "4e", 0, 0.3697, 0.25]], "relaxed_in": "r²SCAN+rVV10", "starting_structure": "a measured one from the Crystallography Open Database"}, "values": {"r²SCAN_gap_without_the_coupling_eV": 2.81, "r²SCAN_gap_with_the_coupling_eV": 2.81, "valence_top_at": "near k = (0.42, 0, −0.38)", "conduction_bottom_at": "near k = (0.17, 0.5, 0)", "valence_spin_splitting_meV": 0, "valence_spin_splitting_coefficient_α_eV_Å": 0, "conduction_spin_splitting_meV": 0, "conduction_spin_splitting_coefficient_α_eV_Å": 0}, "ground_state": {"method": "r²SCAN+rVV10", "program": "dft", "energy_above_hull_meV_per_atom": 266, "magnetic_order": "none"}, "notes_on_the_results": {"notes": ["Without the coupling, neither edge is a threefold level that lies clear of the other bands, so no split-off energy is given.", "The remaining notes are on the crystal's structure and ground state.", "Its volume ends 6% smaller than in the measured structure from which it began. The calculation leaves out thermal and zero-point expansion."]}, "run_times": {"this_property": ["r²SCAN single point, 2 runs (50 atoms): 6 s (25 k-points) and 9 s (80 k-points) on 16 vCPUs (AMD EPYC).", "r²SCAN single point with band energies, 3 runs (50 atoms, 25 k-points): from 7 s (bands at 10 k-points) to 16 s (bands at 55 k-points) on 16 vCPUs, summing to 35 s.", "r²SCAN+SOC single point with band energies (50 atoms, 25 k-points, with a search for the band edges over many further k-points): 51 s on 16 vCPUs (Intel Xeon).", "Together these used 27 vCPU-minutes."]}}